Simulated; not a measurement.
{"property": "energy of a planar fault", "host": "C", "host_structure": "diamond-cubic", "fault": "intrinsic stacking fault on (1 1 1)", "condition": "2×10²⁰ free holes per cm³", "series": ["The intrinsic stacking fault on (1 1 1) in diamond-cubic C, by free carriers"], "definition": "The energy is the excess over the perfect crystal, for each unit of the fault's area. The carriers have a uniform background of opposite charge in place of dopants, in the neutral crystal's lattice. The smearing weakens their binding, and a deep level can draw only on the carriers of this short cell.", "method": "r²SCAN, with plane waves and PAW, in a periodic cell of 46 atoms with no vacuum, and one fault in its 47 Å. The stacking defines the structure, so none was searched for. The atoms and the cell relaxed along the normal, keeping the threefold symmetry. The plane waves faded out smoothly about a cutoff of 390 eV, with Gaussian smearing of 0.1 eV, and energies are taken to zero width. It was relaxed on 20×20×1 k-points, and its energy is on 40×40×2. The DFT code's search for lower electronic states ran on each final structure, and included magnetic ones. HSE06, PBEsol and LDA repeated it as single points on r²SCAN's structures, at 390, 390 and 390 eV. The structures were scaled by 0.998 for PBEsol and 0.992 for LDA, which brings the pure host to that functional's own volume. HSE06 took the coarser mesh, and its energies add r²SCAN's change from that to the finer one. There is no spin–orbit coupling, and no vibration or temperature. Neighbours are listed out to 1.88 Å, or to 1.22 times the nearest one's distance if that is more.", "known_errors": "Against measured intrinsic, I2 and single Shockley faults in 20 semiconductors, the median error was 10% (6 mJ/m²) in r²SCAN, 11% in HSE06, 18% in PBEsol and 29% in LDA. r²SCAN missed by a factor of 1.7 to 4.6 in ZnO, where it was low, and in GaN, InN, BeO, ZnS and ZnSe, where it was high. Other stackings' energies weren't checked. Cells half as long again moved 14 faults' energies by 1.2 mJ/m² (0.5%) on average, and at most by 9 (2.5%). The effect of strain or of carriers hasn't been checked against measurements.", "fault_energy_mJ_per_m2": {"r2SCAN": 293, "HSE06": 312, "PBEsol": 247, "LDA": 267}, "agreement": "The methods agree on the sign. They span 65, or 23% of their mean size.", "at_the_fault_r2SCAN": {"energy_for_each_cell_of_the_plane_meV": 100.4, "area_of_that_cell_ang2": 5.49, "on_the_coarser_mesh_mJ_per_m2": 294, "expansion_along_the_normal_ang": 0.057, "layers_by_cubic_or_hexagonal_stacking": "ccccccccccchhcccccccccc", "nearest_inequivalent_atoms": [{"element": "C", "height_ang": -4.4, "stacking": "cubic", "neighbours_ang": "4 C at 1.542", "bader_charge_e": 0.0}, {"element": "C", "height_ang": -3.88, "stacking": "cubic", "neighbours_ang": "4 C at 1.541", "bader_charge_e": 0.0}, {"element": "C", "height_ang": -2.34, "stacking": "cubic", "neighbours_ang": "4 C at 1.542", "bader_charge_e": 0.01}, {"element": "C", "height_ang": -1.82, "stacking": "hexagonal", "neighbours_ang": "3 C at 1.543, 1 C at 1.562", "bader_charge_e": -0.01}, {"element": "C", "height_ang": -0.26, "stacking": "hexagonal", "neighbours_ang": "3 C at 1.544, 1 C at 1.562", "bader_charge_e": 0.0}]}, "perfect_crystal_r2SCAN": {"space_group": "Fd-3m (227)", "unstrained_cell_to_which_the_indices_refer": {"a_ang": 3.56, "b_ang": 3.56, "c_ang": 3.56, "alpha": 90.0, "beta": 90.0, "gamma": 90.0}, "bulk_modulus_at_fixed_shape_and_sites_GPa": 452, "unstrained_gap_eV": 4.36, "atoms": [{"element": "C", "neighbours_ang": "4 C at 1.541", "bader_charge_e": 0.0}]}, "structure_r2SCAN": {"space_group": "P-3m1 (164)", "cell_ang": [[2.517, 0.0, 0.0], [1.259, 2.18, 0.0], [0.0, 0.0, 47.328]], "atoms_ang": ["C 0.000 0.000 -0.027", "C 0.000 0.000 1.514", "C 2.517 1.453 2.028", "C 2.517 1.453 3.570", "C 1.259 0.727 4.084", "C 1.259 0.727 5.625", "C 0.000 0.000 6.139", "C 0.000 0.000 7.680", "C 2.517 1.453 8.194", "C 2.517 1.453 9.735", "C 1.259 0.727 10.249", "C 1.259 0.727 11.791", "C 0.000 0.000 12.305", "C 0.000 0.000 13.846", "C 2.517 1.453 14.360", "C 2.517 1.453 15.901", "C 1.259 0.727 16.415", "C 1.259 0.727 17.956", "C 0.000 0.000 18.470", "C 0.000 0.000 20.011", "C 2.517 1.453 20.526", "C 2.517 1.453 22.065", "C 1.259 0.727 22.584", "C 1.259 0.727 24.146", "C 2.517 1.453 24.669", "C 2.517 1.453 26.231", "C 1.259 0.727 26.750", "C 1.259 0.727 28.289", "C 0.000 0.000 28.804", "C 0.000 0.000 30.345", "C 2.517 1.453 30.859", "C 2.517 1.453 32.400", "C 1.259 0.727 32.914", "C 1.259 0.727 34.455", "C 0.000 0.000 34.969", "C 0.000 0.000 36.510", "C 2.517 1.453 37.024", "C 2.517 1.453 38.565", "C 1.259 0.727 39.079", "C 1.259 0.727 40.621", "C 0.000 0.000 41.135", "C 0.000 0.000 42.676", "C 2.517 1.453 43.190", "C 2.517 1.453 44.731", "C 1.259 0.727 45.245", "C 1.259 0.727 46.787"]}, "run_times": ["r²SCAN relaxation of the perfect crystal, in the DFT code (2 atoms): 6 s on 8 vCPUs (AMD EPYC).", "r²SCAN relaxation of a fault, with single points of it and of the perfect crystal, in the DFT code (46 atoms): 600 s on 16 vCPUs (Intel Xeon 6975P-C).", "HSE06 single points on r²SCAN's structures, in the DFT code (46 atoms): 1,565 s on 16 vCPUs (Intel Xeon).", "PBEsol search for the perfect crystal's volume, in the DFT code (2 atoms): 3 s on 8 vCPUs (AMD EPYC).", "PBEsol single points on r²SCAN's structures, in the DFT code (46 atoms): 261 s on 16 vCPUs (AMD EPYC 9755).", "LDA search for the perfect crystal's volume, in the DFT code (2 atoms): 3 s on 8 vCPUs (AMD EPYC).", "LDA single points on r²SCAN's structures, in the DFT code (46 atoms): 195 s on 16 vCPUs (Intel Xeon 6975P-C)."]}